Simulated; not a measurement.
{"formula": "Ni5Pt2", "space_group": "C2/m", "property": "Bader charges", "method": {"name": "r²SCAN, with Bader's analysis of the density", "program": "our DFT code", "known_error": "In our tests on over 100 crystals, our DFT code's and VASP's mean charges of an element differed by 0.01 e in the median, and by about 0.3 e at most, in perchlorates, where our DFT code's match a calculation with all the electrons."}, "notes": ["Sites are numbered by element in the order of the structure's list, and are given only where an element's atoms differ by 0.05 e or more.", "A Bader charge is not an oxidation state: in a salt it's usually smaller, and in an alloy it also counts how the atoms share the space.", "Our own script averages the atoms' charges, and gives any maximum of the density on a bond between two like atoms of a non-metal or metalloid to those atoms.", "Electrons between the atoms, as in an electride, count as an atom's unless the density has a maximum there.", "The values leave out spin–orbit coupling.", "The remaining notes are on the crystal's structure and ground state.", "r²SCAN can give a metal moments that are too large, or that the real one lacks, and can choose the wrong order."], "values": {"mean_charges_e": {"Ni": 0.22, "Pt": -0.56}, "charges_of_unlike_sites_e": {"Ni1": 0.31, "Ni2": 0.19, "Ni3": 0.22}, "mean_basin_volumes_Å3": {"Ni": 10.3, "Pt": 16.4}}, "structure": {"cell": {"a": 8.062, "b": 3.677, "c": 5.762, "beta": 98.7}, "sites": [["Ni", "2a", 0, 0, 0], ["Ni", "4i", 0.1366, 0, 0.4285], ["Ni", "4i", 0.4279, 0, 0.298], ["Pt", "4i", 0.2893, 0, 0.8452]], "relaxed_in": "r²SCAN", "starting_structure": "a calculated one from the Alexandria database"}, "ground_state": {"method": "r²SCAN", "program": "our DFT code", "energy_above_hull_meV_per_atom": 17, "magnetic_order": "ferromagnetic"}, "run_times": {"this_property": ["Our DFT code, r²SCAN single point with Bader charges (7 atoms, 1,200 k-points, spin-polarised): 60 s on 16 vCPUs (AMD EPYC)."]}}